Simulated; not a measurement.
{"formula": "CaMnO3", "space_group": "Imma", "property": "effective masses", "method": {"name": "r²SCAN+U without spin–orbit coupling or phonons, as the bare bands' conductivity masses, averaged over each edge's carriers at 300 K", "program": "The DFT code and BoltzTraP2 26.3.1", "known_error": "We have no test on magnets, whose masses depend strongly on the functional and the U."}, "notes": ["A carrier's mass is the harmonic mean over directions.", "The distance to the next band is the least at one k-point, among the states within 0.1 eV of the edge.", "The moments are held in their order, which a real crystal may have lost at 300 K. Another order, even of nearly the same energy, can halve or double a heavy mass.", "Values are capped at 50 mₑ. A heavier mass is only rough, and the interpolation's noise can make it far too light.", "These masses can depend strongly on the U, and with the same U two codes differed by a quarter in one of our tests. Real carriers in such a crystal may hop as small polarons, which are left out.", "Coordinates of k are in the reciprocal axes of the conventional cell.", "The remaining notes are on the crystal's structure and ground state.", "In our tests on oxides, the gap in r²SCAN with a U missed measured ones by 0.5 eV on average, and was about as often too wide as too narrow.", "r²SCAN+U can choose the wrong magnetic order, or give one to a crystal that really has none."], "caution": "Some of these results are doubtful; see the notes after them.", "structure": {"cell": {"a": 5.251, "b": 7.394, "c": 5.31}, "sites": [["Ca", "4e", 0, 0.25, 0.4921], ["Mn", "4a", 0, 0, 0], ["O", "4e", 0, 0.25, 0.9245], ["O", "8g", 0.25, 0.0414, 0.25]], "relaxed_in": "r²SCAN+U (U = 1.7 eV on Mn)", "starting_structure": "a calculated one from the Open Quantum Materials Database"}, "values": {"electron_mass_mₑ": 0.52, "electron_masses_by_direction_mₑ": {"along b": 0.35, "along c": 0.68, "along a": 0.68}, "electron_density_of_states_mass_mₑ": 1.7, "effective_density_of_conduction_states_at_300_K_per_cm3": 5.8e+19, "conduction_bottom_at": "Γ", "distance_to_the_next_conduction_band_of_its_spin_eV": 0.12, "hole_mass_mₑ": 1.8, "hole_masses_by_direction_mₑ": {"along a": 1.1, "along c": 1.3, "along b": "over 50"}, "hole_density_of_states_mass_mₑ": 4.1, "effective_density_of_valence_states_at_300_K_per_cm3": 2.1e+20, "valence_top_at": "zone-boundary point k = (0, 1, 0)", "distance_to_the_next_valence_band_of_its_spin_eV": 0.11}, "ground_state": {"method": "r²SCAN+U", "program": "dft", "energy_above_hull_meV_per_atom": 22, "magnetic_order": "antiferromagnetic"}, "notes_on_the_results": {"notes": ["Holes, whose edge lies at the zone-boundary point k = (0, 1, 0): 1.12 mₑ along a, 1.30 along c and 58 along b, with a harmonic mean of 1.78. Their density-of-states mass, with all bands and valleys, is 4.11 mₑ. At the edge's own wavevector, the next band of its spin lies 0.35 eV lower. Among the states within 0.1 eV of the edge, that vertical distance falls to about 0.11 eV.", "The gap of these bands, 1.29 eV, is well under HSE06's, 2.34, but HSE06 can overstate the gaps of such compounds, so either may be the nearer.", "The remaining notes are on the crystal's structure and ground state.", "The crystal's relaxation began in space group C2/c with 20 atoms in the primitive cell, and ended within 0.03 Å of the higher symmetry of space group Imma.", "Another structure of this formula, one from the Materials Project in space group Pnma, lies 9 meV per atom below the crystal."]}, "run_times": {"this_property": ["r²SCAN+U single point with band energies, 6 runs (10 atoms, 7×7×7 k-mesh, spin-polarised): from 7 s (bands at 1 k-point) to 30 s (bands at 320 k-points) on 16 vCPUs, summing to 1.7 min.", "BoltzTraP2, band interpolation and Boltzmann transport (10 atoms, 12 bands, 679 irreducible k-points): 23 s on 4 vCPUs (AMD EPYC).", "Together these used 29 vCPU-minutes."]}}